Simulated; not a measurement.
{"formula": "Pd2ZrSn", "space_group": "P6_3/mmc", "property": "electric field gradients and quadrupole couplings", "method": {"name": "r²SCAN", "program": "our DFT code", "known_error": "In our tests on 74 crystals, 83 quadrupole couplings of various elements lay typically 10% from the measured ones, and within 25% four times in five, though small ones can be far off."}, "notes": ["The gradients are for atoms at rest. Vzz is the tensor's principal value of largest size. A coupling is the size of eQVzz/h, for the isotope's tabulated quadrupole moment Q (Stone, IAEA, INDC(NDS)-0833, 2021).", "Spin–orbit coupling is left out, which can move the gradients at and beside Sn. In our tests it moved some heavy elements' by next to nothing, and Bi's in Bi₂Se₃ by over half.", "The gradient at Pd is what is left of large parts that cancel. In our repeats of gradients over 0.3 × 10²¹ V/m² that passed our other checks, our DFT code's and VASP's sizes differed by over a quarter at 3 of 36 sites of Pd and 12 of 55 of Pt."], "caution": "Some of these results are doubtful; see the notes after them.", "values": {"sites": {"Pd": {"Vzz_1e21_V_per_m2": -2.94, "asymmetry": 0.0, "Vzz_axis": "along c (along its bonds to Pd and Zr)", "isotope": "105Pd", "quadrupole_coupling_size_MHz": 46.9, "highest_NQR_line_MHz": 14.1}, "Zr": {"Vzz_1e21_V_per_m2": -5.74, "asymmetry": 0.0, "isotope": "91Zr", "quadrupole_coupling_size_MHz": 24.4, "highest_NQR_line_MHz": 7.33}, "Sn": {"Vzz_1e21_V_per_m2": 18.2, "asymmetry": 0.0}}}, "structure": {"cell": {"a": 4.48, "c": 8.543}, "sites": [["Pd", "4f", "1/3", "2/3", 0.589], ["Zr", "2c", "1/3", "2/3", 0.25], ["Sn", "2a", 0, 0, 0]], "relaxed_in": "r²SCAN", "starting_structure": "a calculated one from the Alexandria database"}, "ground_state": {"method": "r²SCAN", "program": "our DFT code", "energy_above_hull_meV_per_atom": 73, "magnetic_order": "none"}, "notes_on_the_results": {"notes": ["By Löwdin's projections, Pd's d orbitals hold 9.27 electrons, and dxy + dx²−y² − (dxz + dyz)/2 − dz² is 0.00, with z along the axis of Vzz. These counts move charge from anions to cations, so they compare only between sites with like neighbours, and to about 0.03 electron. A positive imbalance makes Vzz more positive, but uneven p orbitals, which aren't counted, often outweigh it.", "At Zr and Sn, a coarser mesh of k-points may change the gradient by up to a quarter, or by 0.04 × 10²¹ V/m² where it is small.", "The remaining notes are on the crystal's structure and ground state.", "Another structure of this formula, one from the Materials Project in space group Fm-3m, lies 25 meV per atom below the crystal."]}, "run_times": {"this_property": ["Our DFT code, r²SCAN single point with electric field gradients (8 atoms, 3,240 k-points): 22 s on 16 vCPUs (Intel Xeon).", "Our DFT code, r²SCAN single point with electric field gradients (8 atoms, 1,568 k-points): 42 s on 4 vCPUs (Intel Xeon).", "Our DFT code, r²SCAN single point (8 atoms, 726 k-points): 30 s on 4 vCPUs (Intel Xeon).", "Together these used 11 vCPU-minutes."]}}